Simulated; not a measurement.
{"step": "SiH3N(C(CH3)(NCH3))(CH3)* → Me-amd* + SiH3*", "abbreviations": {"Me-amd": "N,N'-dimethylacetamidinate, C4H9N2"}, "face": "CoSi₂(110)", "about": "Part of a network of reactions for the thermal atomic layer deposition of CoSi2 on itself. The slab was cut from the crystal at rev-vdW-DF2's lattice (a = 5.349 Å), and is 7.6 Å thick, with its lowest 60% of atoms held and Co and Si outermost. In rev-vdW-DF2 its surface energy is 16% above that of the lowest face that was tried, (111), at chemical potentials midway between those of the film's equilibria with its two neighbouring solids. In rev-vdW-DF2's tests of this slab with Cl, CO and an adatom, a finer k-mesh than the energies' moved an energy of adsorption by up to 0.03 eV (1.8%), a wider cell (where the site was the same) by 0.02 eV (1.3%), and more held layers by 0.03 eV (1.8%), where the percentages are of those energies' mean size.", "method": "Plane-wave PAW DFT in our DFT code. rev-vdW-DF2 made the structures and vibrations, from starts that learned potentials proposed, and r²SCAN+rVV10, optB88-vdW and RPBE are single points on those structures. optB88-vdW is close kin to rev-vdW-DF2, so their agreement shows little, and RPBE has no dispersion, so it binds large fragments too weakly. A star marks what is adsorbed. Each fragment is alone in its cell on a clean face, where a film that grows is crowded and rough. Energies are electronic, with no zero-point energy unless they say so. The slab is Co30Si60, with its lowest 54 atoms held, in a cell of 1.21 nm² by 25 Å, with a dipole correction. Its k-mesh is 2×2 shifted for structures and 3×3 shifted for energies, which are extrapolated from a Gaussian smearing of 0.2 eV. Each energy had a search for lower electronic states. rev-vdW-DF2's also tested for a magnet, and the other methods have spin only where it found one. Wavenumbers are with the slab held still, so by the reduced mass the stretch of a bond to one of its atoms is too low, by up to about half where that atom is much the lighter. Reactants and products are each at their lowest found, and apart, from runs that aren't among those timed here. For a metal complex that any cycle doses, a whole silane, H2, O2, O3 and N2O, that is only among the forms in which it lands from the gas. Free molecules and solids were relaxed in rev-vdW-DF2 too, in cells and meshes of their own, and each method has one cutoff for them and the slab. Atoms count as bonded within 1.22 times the sum of their covalent radii plus 0.1 Å, and hollows of different stacking aren't told apart.", "search": "The learned potential PET-MAD began 18 scans and 40 guesses with the bonds half made, and refined the lowest, which it also tried at 24 other places. Another learned potential climbed from 32 copies of the lowest tops. DFT tried 2 of the lowest paths, and a lower one may exist. Moves between sites and conformers are taken to be faster than the step. One calculator jumped between all these structures, which is the likely cause of any warning on its trajectory's energy.", "known_errors": ["Against 15 barriers of small molecules on Ru, Rh, Ir and NiAl, derived from measurements (three are those of functionals that match molecular beams, one of them RPBE), the mean absolute error was 0.41 eV (46% of the mean size) in rev-vdW-DF2, 0.50 (55%) in r²SCAN+rVV10, 0.35 (39%) in optB88-vdW and 0.16 (18%) in RPBE. On average rev-vdW-DF2 put the 7 from the gas 0.56 eV (77%) too low, the 5 splittings on the surface 0.29 eV (31%) too low and the 3 recombinations 0.28 eV (22%) too high. In rev-vdW-DF2, 29 differences between them of over 0.2 eV (0.87 on average) were 58% off, and 86% had the right sign. So rev-vdW-DF2 missed our pass mark (0.2 eV and 25%, with differences under 50% off and 85% right in sign). RPBE met it. Trends between faces are barely tested. No measured case had a halogen, a precursor or a large ligand, or was on Mo or a silicide.", "A random 162 steps were searched again on PET-MAD alone, about three times as hard and from another seed. In rev-vdW-DF2 its top was over 0.1 eV lower (about 14% of a typical barrier) in 24, and that much higher in 11. Only 10 of the lower ones were converged saddles that lead to the products, and those were at most 0.5 eV lower.", "As a test of the program alone, VASP made r²SCAN+rVV10 single points on the same structures for 1099 steps of smaller fragments without spin. Its barriers differed from our DFT code's by a mean 0.004 eV (0.6% of their mean size), and by at most 0.03."], "outcome": "The top is a saddle that was converged on DFT's forces, with a negative curvature along its mode. DFT relaxations from its two sides gave the structures before and after it. Those could stop at 0.05 eV/Å, so either may be a shelf and no true minimum. It's the highest point of a path of several stages, not all of which DFT followed.", "top_above_the_reactants_eV": {"rev-vdW-DF2": 0.08, "r²SCAN+rVV10": 0.06, "optB88-vdW": 0.12, "RPBE": 0.08, "range": "0.06 eV, of values near zero (0.06 eV without RPBE)"}, "top_above_the_free_molecule_eV": {"rev-vdW-DF2": -0.95, "r²SCAN+rVV10": -1.17, "optB88-vdW": -0.97, "RPBE": 0.66, "range": "1.83 eV, 195% of their mean size (0.22 eV without RPBE)", "signs": "differ, but only by RPBE's"}, "reaction_energy_eV": {"rev-vdW-DF2": -1.59, "r²SCAN+rVV10": -1.79, "optB88-vdW": -1.51, "RPBE": -1.79, "range": "0.28 eV, 17% of their mean size (0.28 eV without RPBE)", "signs": "agree"}, "rates": {"about": "By transition-state theory, at kT/h over the highest in free energy of the top and the two sides, with no tunnelling, diffusion or count of equivalent paths. Where two fragments meet, a constant is per site, and is to be multiplied by both coverages. The adsorbate's atoms vibrate harmonically on a rigid slab, with imaginary modes and those under 50 cm⁻¹ raised to that, which understates the entropy of what is loosely bound.", "°C": [200, 300, 400], "forward": {"rev-vdW-DF2_zero_point_change_to_the_top_eV": 0.0, "rev-vdW-DF2_prefactor_over_the_top_at_300_°C_per_s": "1.6e+12", "log10_rate_constant_per_s": {"rev-vdW-DF2": [11.4, 11.6, 11.7], "r²SCAN+rVV10": [11.6, 11.7, 11.8], "optB88-vdW": [11.0, 11.2, 11.4], "RPBE": [11.4, 11.6, 11.7], "range": [0.6, 0.5, 0.4], "range_without_RPBE": [0.6, 0.5, 0.4]}}, "backward": {"rev-vdW-DF2_zero_point_change_to_the_top_eV": 0.02, "rev-vdW-DF2_prefactor_over_the_top_at_300_°C_per_s": "1.3e+12", "log10_rate_constant_per_s": {"rev-vdW-DF2": [-5.9, -2.8, -0.6], "r²SCAN+rVV10": [-7.8, -4.4, -1.9], "optB88-vdW": [-5.5, -2.4, -0.2], "RPBE": [-8.0, -4.5, -2.0], "range": [2.5, 2.1, 1.8], "range_without_RPBE": [2.3, 2.0, 1.7]}}, "from_the_gas": {"about": "Of an ideal gas that is trapped at every collision, and then either leaves or takes this step, on 15 sites a nm².", "collisions_per_site_and_s_at_10_Pa": [7500.0, 6800.0, 6300.0], "log10_chance_per_collision": {"rev-vdW-DF2": [0.0, -0.2, -1.0], "r²SCAN+rVV10": [0.0, 0.0, -0.1], "optB88-vdW": [0.0, -0.2, -0.9], "RPBE": [-15.5, -14.1, -13.1], "range": [15.5, 14.1, 13.0], "range_without_RPBE": [0.0, 0.2, 0.9]}}}, "in_rev-vdW-DF2": {"apart": {"SiH3N(C(CH3)(NCH3))(CH3)*": "N to 1 Si; N to 1 Co", "Me-amd*": "N to 1 Co; N to 1 Si", "SiH3*": "Si to 1 Co and 1 Si; H to 1 Co"}, "along_the_path": {"before": {"eV_against_the_top_on_the_structures_mesh": -0.06, "parting_N11–Si16_Å": 1.85, "bonded": "N to 1 Si; N to 1 Co"}, "top": {"eV_against_the_top_on_the_structures_mesh": 0.0, "parting_N11–Si16_Å": 1.92, "bonded": "N to 1 Si; N to 1 Co; Si to 1 Co"}, "after": {"eV_against_the_top_on_the_structures_mesh": -0.71, "parting_N11–Si16_Å": 2.66, "bonded": "N to 1 Si; N to 1 Co; Si to 1 Co and 1 Si"}}, "at_the_top": {"bonds_to_the_slab_Å": {"N5–Si(s)": [1.92], "N11–Co(s)": [2.08], "Si16–Co(s)": [2.82]}, "own_bonds_Å": {"C1–N5": 1.47, "N5–C6": 1.31, "C6–C7": 1.5, "C6–N11": 1.41, "N11–C12": 1.5, "N11–Si16": 1.92, "Si16–H17": 1.49, "Si16–H18": 1.49, "Si16–H19": 1.51}, "bader_charge_e": -0.24, "bader_charges_e": {"C1": 0.29, "N5": -1.36, "C6": 0.95, "C7": 0.02, "N11": -1.31, "C12": 0.27, "Si16": 2.56}, "work_function_eV": {"clean": 5.09, "with_it": 3.63}, "d_band_centre_of_the_bonded_atoms_when_clean_eV": -1.17, "largest_move_of_a_slab_atom_Å": 0.25, "wavenumbers_cm-1": "139i 27 88 100 127 142 162 216 222 244 254 256 323 341 361 425 433 514 537 589 613 671 792 831 899 935 984 995 1010 1077 1085 1096 1107 1134 1258 1351 1383 1397 1405 1411 1425 1436 1439 1460 1532 2034 2102 2153 2930 2939 2944 3003 3018 3021 3026 3033 3061", "structure_Å": "C1 0.00 0.00 2.43; H2 0.50 -0.50 1.59; H3 -0.38 -0.78 3.11; H4 0.74 0.63 2.95; N5 -1.11 0.81 1.90; C6 -1.82 1.54 2.73; C7 -1.46 1.63 4.18; H8 -0.79 2.48 4.36; H9 -2.36 1.78 4.79; H10 -0.96 0.73 4.53; N11 -2.96 2.21 2.26; C12 -3.14 3.53 2.93; H13 -2.29 4.18 2.69; H14 -4.05 4.00 2.53; H15 -3.25 3.44 4.02; Si16 -4.49 1.12 2.62; H17 -5.84 1.03 1.99; H18 -3.87 -0.21 2.90; H19 -4.77 1.74 3.97; Si(s) -1.54 0.65 0.04; Co(s) -3.36 2.08 0.22"}}, "notes": ["SiH3N(C(CH3)(NCH3))(CH3)* is taken as it lands from the gas, with no full bond from its Si to the slab. A form with one may be much lower, and may be the one in which it lands on another face.", "In RPBE the reactant lies above the free molecule at this structure, so that method's rates here mean little."], "doubts": ["Some of these results are doubtful; see the notes after them."], "notes_on_the_results": {"doubts": ["On PET-MAD the molecule broke as it landed in 73 of 112 tries, so it probably also has a faster way to split than this one."]}, "run_times": ["a search for a fragment's poses with the learned potential PET-MAD (109 atoms): 1,844 s on 16 vCPUs (AMD EPYC).", "a search for a step's saddles with the learned potential PET-MAD (109 atoms): 3,141 s on 16 vCPUs (AMD EPYC).", "rev-vdW-DF2 search for a saddle and its ends in our DFT code, with the learned potential PET-MAD choosing the steps, 2 runs (109 atoms): 1,048 to 9,789 s each on 16 vCPUs (Intel Xeon).", "rev-vdW-DF2 relaxation of a slab in our DFT code (90 atoms): 25 s on 16 vCPUs (AMD EPYC).", "rev-vdW-DF2 single point on a slab in our DFT code, with a search for lower electronic states, 3 runs (90 to 109 atoms): 59 to 521 s each on 16 vCPUs (AMD EPYC, Intel Xeon).", "r²SCAN+rVV10 single point on a slab in our DFT code, with a search for lower electronic states, 2 runs (90 to 109 atoms): 132 to 196 s each on 16 vCPUs (AMD EPYC).", "optB88-vdW single point on a slab in our DFT code, with a search for lower electronic states, 2 runs (90 to 109 atoms): 112 to 154 s each on 16 vCPUs (Intel Xeon).", "RPBE single point on a slab in our DFT code, with a search for lower electronic states, 2 runs (90 to 109 atoms): 38 to 46 s each on 16 vCPUs (AMD EPYC).", "searches for saddles and their ends with a learned potential, and not DFT (109 atoms): 25 s on one shared H100.", "rev-vdW-DF2 force constants of an adsorbate by finite differences in our DFT code, 4 runs (109 atoms): 461 to 1,446 s each on 16 vCPUs (AMD EPYC, Intel Xeon)."]}